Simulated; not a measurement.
{"formula": "CuGaTeS", "space_group": "Cc", "property": "point defect", "of": {"defect": "F on S's site"}, "method": {"name": "r²SCAN supercell at one k-point, searched from several starting structures in PBEsol, corrected for its size, and set against HSE06's band edges", "program": "VASP 6.6.1, with our DFT code for the band edges and the permittivity, and pydefect 0.10.1 for the correction"}, "notes": ["Charges from +1 to −1 were calculated, in a supercell of 48 atoms whose images lie 10.6 Å apart. There, at one mean-value k-point, away from Γ, VASP relaxed eleven defect structures with PBEsol, and then, with r²SCAN, the best at each charge that the defect held. A relaxation stops, often at its first step in the second functional, once it is predicted to gain under 4 meV more in the first or 8 meV in the second, and that gain is counted. One that runs out of steps may have up to 50 meV left. The size correction (after Kumagai and Oba) uses a static permittivity of 11.8 to 12.9 by axis.", "F₂ is taken as no richer than at 1000 K and 1 bar, and all else is at 0 K.", "Only the nearest neighbours are listed, so longer bonds may be left out.", "The remaining notes are on the crystal's structure and ground state.", "r²SCAN puts Cu's and Ag's filled d levels too high, so such a compound's gap is typically 0.6 to 1.1 eV too narrow, and can close."], "caution": "Some of these results are doubtful; see the notes after them.", "values": {"host_band_gap_eV": 1.62, "stable_charges": [1, -1], "transition_levels": [{"charges": "+1/-1", "above_valence_band_eV": 0.84, "below_conduction_band_eV": 0.79}], "formation_energy_with_fermi_level_at_valence_band_top_eV": {"+1": 0.89, "0": 1.97, "-1": 2.57}, "formation_energy_with_fermi_level_in_mid_gap_eV": 1.71, "growth_for_these_energies": {"favours_the_defect": "most", "chemical_potentials_from_elements_at_0_K_eV": {"F": -3.73, "S": -1.22}, "in_equilibrium_with": ["the phases into which the crystal would decompose, in its place", "solid CuGaS₂ from the Materials Project", "solid CuGaTe₂ from the Materials Project", "solid Cu₅Ga (structure by analogy)", "solid GaF₃ from the Materials Project", "solid GaTe from the Materials Project"]}}, "structure": {"cell": {"a": 8.021, "b": 8.025, "c": 6.854, "beta": 124.91}, "sites": [["Cu", "4a", 0, 0.1517, 0], ["Ga", "4a", 0.0433, 0.3916, 0.4996], ["Te", "4a", 0.1456, 0.1189, 0.7502], ["S", "4a", 0.1524, 0.3752, 0.2495]], "relaxed_in": "r²SCAN", "starting_structure": "a calculated one from the Open Quantum Materials Database"}, "ground_state": {"method": "r²SCAN", "program": "our DFT code", "energy_above_hull_meV_per_atom": 40, "magnetic_order": "none"}, "notes_on_the_results": {"notes": ["Aligned by the mean electrostatic potential, HSE06's valence-band top lies 0.53 eV below r²SCAN's, and its conduction-band bottom 0.17 eV above r²SCAN's, whose gap is 0.92 eV with the supercell's settings. These values leave out spin–orbit coupling, which narrows the ground state's gap by 0.03 eV. Unless it is said below, a deep level stays put while those edges move, so its depth changes by that edge's shift.", "The level (+1/−1) takes more than one electron at once (negative U), and there the charge 0 lies 0.24 eV higher.", "At a charge of +1, it has 2 Ga at 1.98 to 2.02 Å, where S had 2 Cu at 2.29 Å and 2 Ga at 2.34 Å (of which 2 Cu are now 3.52 to 3.57 Å away), and lies 0.8 Å off the site, and 2 Cu atoms have moved 0.7 to 0.8 Å away from the defect's site. At a charge of −1, it has 1 Ga at 1.86 Å and 1 Cu at 2.41 Å, where S had 2 Cu at 2.29 Å and 2 Ga at 2.34 Å (of which 1 Cu is now 3.30 Å away and 1 Ga is now 2.55 Å away), and lies 1.1 Å off the site, and one Ga atom has moved 1.0 Å towards the defect's site.", "These energies put the crystal 40 meV per atom above its competing phases of other formulas, so it is taken as level with them, which narrows the chemical potentials' range or fixes them.", "The following capture's numbers are only for information, and aren't settled, since its level may in truth be shallow. At a charge of 0 the defect can capture an electron from the conduction-band bottom, which frees 1.02 eV. The atoms then move, by 9.2 amu^½ Å in mass-weighted distance, and give 0.90 eV to phonons, so the emission peaks at 0.13 eV. Of that relaxation, 0.08 eV is the correction for the cell's size, mostly for the ions' polarisation beyond it. The motion and its forces are only those within the cell. By the forces that set off that motion, the phonons' mean energy is 19 meV, and so the Huang–Rhys factor is 48. That makes the band 0.31 eV wide at half its height in the cold, and 0.52 eV at 300 K. The two states' parabolas cross 0.00 eV up, which is the classical barrier to capture without light. Any error in HSE06's gap passes into these energies. This capture is at the level (0/−1), 0.60 eV above the valence-band top and 1.02 eV below the conduction-band bottom. That isn't among the levels above, since the state at a charge of 0 misses being stable by 0.24 eV where it comes nearest. In that state, with one unpaired electron and 35% of the atoms' spin on one Ga, it has 2 Ga at 1.87 to 2.21 Å, where S had 2 Cu at 2.29 Å and 2 Ga at 2.34 Å (of which 2 Cu are now 3.26 to 3.43 Å away), and lies 0.8 Å off the site, and one Cu atom has moved 0.8 Å away from the defect's site.", "Not every starting structure settled in the search for a distortion that traps an electron at a charge of +1, so a lower state at a charge of 0 may have been missed.", "These further numbers aren't settled. At a charge of 0 the search for a trapped electron found one that is bound by 0.53 eV, but its level reached the gap's other edge, where this method can't follow it. The distortion that traps the electron costs 0.62 eV, so that its light would peak at 0.47 eV."], "on_the_method": {"known_error": "Twenty donors' levels were 0.15 eV from measured ones on average, but the seven deeper than 0.1 eV were 0.4 off and the worst 1.4; formation energies were 0.5 eV off for Schottky and Frenkel pairs, nearly all in halides, and a like calculation of neutral oxygen vacancies was 0.8 eV off."}}, "run_times": {"this_property": ["Our DFT code, r²SCAN single point (8 atoms, 60 k-points): 13 s on 4 vCPUs (AMD EPYC).", "Our DFT code, HSE06 single point with band energies (8 atoms, 80 k-points, bands at 4 k-points): 2.7 min on 16 vCPUs (AMD EPYC).", "Our DFT code, r²SCAN single point with band energies (8 atoms, 5×5×5 k-mesh, bands at 4 k-points): 18 s on 4 vCPUs (AMD EPYC).", "Our DFT code, r²SCAN DFPT Γ-point phonons, permittivity and Born charges with their ground state (8 atoms, 128 k-points, further k-points of its own for the field's response): 3.0 min on 16 vCPUs (AMD EPYC).", "pydefect, finite-size charge corrections, 16 runs: 2 to 4 s each on 4 vCPUs (AMD EPYC), summing to 39 s.", "Its runs, timed or not, include those on the perfect crystal, and any on an element, but not those behind its hull of competing phases."]}}